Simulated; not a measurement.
{"formula": "Zr3NiSi2", "space_group": "Pnma", "property": "optical response and colour of a metal", "method": {"name": "r²SCAN", "program": "dft", "known_error": "In our tests on 21 metals, its reflectance near 633 nm missed the measured one by 4 percentage points in the median, but by 19 to 28 in copper, TiN and AuAl₂, and in an earlier test by 38 in VN."}, "notes": ["The spectrum is that of independent particles, without local fields or spin–orbit coupling. The free electrons' damping isn't calculated, but taken as 0.1 eV. The transitions between bands are smeared by 0.1 eV, and their lifetimes, which would smooth peaks and dips, are left out.", "A reflectance is a flat surface's at normal incidence, and the colour is that of its mirror reflection in daylight. They and ε are means over polarisations. The film is free-standing and has that mean ε, and the sunlight is AM1.5G. The sphere is far smaller than the wavelength, and a value for a range is a mean over photon energy.", "The lowest plasmon is taken as the first energy at which ε₁ rises through zero with an ε₂ under 2, or under 5 if that zero is sharp. The strongest peak of energy loss can lie far higher. Over 8 eV ε₁ often grazes zero, so the plasmon can be many eV wide, and another zero could have counted. Its energy hasn't been tested against measurement."], "values": {"unscreened_plasma_energy_of_free_electrons_eV": 2.29, "least_unscreened_plasma_energy_over_polarisations_eV": 1.79, "polarisation_of_plasmon_and_onset": "along b", "lowest_plasmon_eV": 17.06, "interband_onset_eV": null, "reflectance_percent": {"450 nm": 46, "550 nm": 48, "633 nm": 52, "650 nm": 53}, "permittivity_at_633_nm": {"ε1": 1.5, "ε2": 20}, "interband_ε2": {"0.5 eV": 58, "0.75 eV": 40, "1 eV": 34, "1.25 eV": 31, "1.5 eV": 24, "2 eV": 19, "3 eV": 13, "5 eV": 9.7}, "colour_CIELAB": {"L*": 75, "a*": 3, "b*": 3, "C*": 4}, "sunlight_absorbed_by_an_opaque_piece_percent": 46, "daylight_through_a_10_nm_film_percent": 27, "width_of_hyperbolic_range_eV": 0.0, "absorption_of_a_small_sphere_in_water_um2_per_um3": {"400 to 700 nm": 15, "700 to 1350 nm": 5.0}, "mean_interband_ε2_from_800_to_2500_nm": 36}, "structure": {"cell": {"a": 10.643, "b": 3.845, "c": 10.409}, "sites": [["Zr", "4c", 0.0479, 0.25, 0.1214], ["Zr", "4c", 0.206, 0.25, 0.8078], ["Zr", "4c", 0.3788, 0.25, 0.067], ["Ni", "4c", 0.137, 0.25, 0.3629], ["Si", "4c", 0.307, 0.25, 0.5054], ["Si", "4c", 0.4746, 0.25, 0.8145]], "relaxed_in": "r²SCAN", "starting_structure": "a calculated one from the Alexandria database"}, "ground_state": {"method": "r²SCAN", "program": "dft", "energy_above_hull_meV_per_atom": 38, "magnetic_order": "none"}, "notes_on_the_results": {"notes": ["The free electrons' plasma energy is 2.29 eV (1.8 along a, 2.8 along b and 2.2 along c). The plasmon is given for light polarised along b, where the crystal conducts best. That polarisation's ε₁ first rises through zero at 0.75 eV, but with an ε₂ of 29 that is too damped to count as a plasmon. The lowest zero that is sharp, or has little loss, is the plasmon at 17.06 eV.", "For light polarised along b, the ε₂ of the transitions between bands is already over 1 at 0.3 eV, the lowest energy that is looked at, so no onset is given. A clear window, in which it stays under 1 just above the plasmon, is looked for only where the plasmon lies under 5 eV.", "At 633 nm, depending on the polarisation, it reflects 53% along a, 53% along b and 51% along c, a contrast of 2 points.", "The absorption of a small sphere of it in water has no strong, clear peak between 0.5 and 5 eV, but rises to 48 μm² per μm³ by 5 eV. The sphere's plasmon needs ε₁ near −3.5 and a small ε₂.", "From 5.95 eV to 6.60 eV, ε₁ is negative for one polarisation and positive for another, and that is the widest of several such stretches. But to count as hyperbolic it has to be larger in size than ε₂ in both, and no such range is 0.05 eV wide. Within that stretch it comes nearest at 6.48 eV, where ε is 0.40 + 8.3i along a, −1.8 + 9.0i along b and −0.73 + 7.2i along c."]}, "run_times": {"this_property": ["r²SCAN single point with independent-particle optics (24 atoms, 144 k-points, 72-point k-mesh for the optics, 333 bands, k·p interpolation between the k-points): 66 s on 16 vCPUs (AMD EPYC)."]}}